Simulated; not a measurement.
{"formula": "Y8Sn5P", "space_group": "I-4", "property": "Mössbauer parameters", "of": {"nucleus": "119Sn"}, "method": {"name": "r²SCAN", "program": "dft", "known_error": "In our tests its isomer shifts missed 27 measured ones by 0.12 mm/s on average, and its splittings were typically a quarter off, and too large for tin(II)."}, "notes": ["The parameters are for atoms at rest. Velocities are for the γ ray of 23.87 keV. The splitting has the sign of eQVzz, for the excited level's tabulated quadrupole moment Q of −132 mb (Stone, IAEA, INDC(NDS)-0833, 2021). A site's number counts its element's sites in the structure's order.", "The hyperfine field rests on the calculated magnetic order, leaves out its orbital and dipolar parts, and isn't given as a value. At Sb in Pd₂MnSb it was 15% too large (Phys. Rev. C 13, OSTI 7362589).", "The isomer shift is against CaSnO₃ or SnO₂, from the density at the nucleus by a straight line that is fitted to the measured shifts of 27 sites. How well it ranks similar crystals hasn't been tested.", "Spin–orbit coupling is left out, which can move the gradients at and beside Sn. In our tests it moved some heavy elements' by next to nothing, and Bi's in Bi₂Se₃ by over half.", "The gradients are those of the magnetic state, whose order, uneven filling of the orbitals or slight distortion can give a site a gradient or an asymmetry that the structure's symmetry forbids."], "caution": "The crystal's structure or ground state is in some doubt; see the notes after the results.", "structure": {"cell": {"a": 9.123, "c": 9.291}, "sites": [["Y", "8g", 0.0726, 0.3213, 0.9461], ["Y", "8g", 0.0667, 0.1958, 0.3011], ["Sn", "2a", 0, 0, 0], ["Sn", "8g", 0.1218, 0.249, 0.625], ["P", "2c", 0, 0.5, 0.25]], "relaxed_in": "r²SCAN", "starting_structure": "a guess, made by putting other elements into a known structure and scaling its cell"}, "values": {"sites": {"Sn1": {"isomer_shift_mm_per_s": 1.86, "quadrupole_splitting_mm_per_s": -0.71, "Vzz_1e21_V_per_m2": 8.6, "asymmetry": 0, "Vzz_axis": "along c", "contact_hyperfine_field_T": null}, "Sn2": {"isomer_shift_mm_per_s": 1.82, "quadrupole_splitting_mm_per_s": -0.62, "Vzz_1e21_V_per_m2": 7.1, "asymmetry": 0.62, "Vzz_axis": "at right angles to c", "contact_hyperfine_field_T": null}}, "mean_isomer_shift_mm_per_s": 1.83}, "ground_state": {"method": "r²SCAN", "program": "dft", "energy_above_hull_meV_per_atom": 77, "magnetic_order": "ferromagnetic", "kind_of_order_is_decided_in_this_method": false}, "notes_on_the_results": {"notes": ["At Sn1 the calculation gives a contact hyperfine field of −2.9 T, counted as positive along the crystal's net spin moment.", "At Sn2 the calculation gives a contact hyperfine field of −3.6 T, counted as positive along the crystal's net spin moment.", "By Löwdin's projections, Sn1's valence shell holds 1.37 s and 3.30 p electrons, of which the p orbital along the axis of Vzz holds 1.07 electrons, and the two across it 1.12 each on average; Sn2's valence shell holds 1.36 s and 3.35 p electrons, of which the p orbital along the axis of Vzz holds 1.09 electrons, and the two across it 1.13 each on average. These counts move charge from anions to cations, so they compare only between sites with like neighbours, and to about 0.03 electron. In our tests an imbalance of under 0.2 electron followed the gradient poorly. In a few test crystals an s electron was worth about +3.6 mm/s of shift, and a p electron −0.4.", "The remaining notes are on the crystal's structure and ground state.", "The magnetic order is undecided, since no order with opposed spins was tried. DFT often gives a metal weak moments that the real one lacks, so this one's may not be real."]}, "run_times": {"this_property": ["r²SCAN single point with electric field gradients, 2 runs (14 atoms, spin-polarised): 72 s (256 k-points) and 1.9 min (500 k-points) on 16 vCPUs (AMD EPYC).", "r²SCAN single point (14 atoms, 256 k-points, spin-polarised): 81 s on 16 vCPUs (AMD EPYC).", "Together these used 72 vCPU-minutes."]}}